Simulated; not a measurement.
{"formula": "YCuTe2", "space_group": "P3m1", "property": "point defect", "of": {"defect": "Ho on Y's site"}, "method": {"name": "r²SCAN+rVV10 supercell at one k-point, searched from several starting structures in PBEsol, corrected for its size, and set against HSE06's band edges, with the 4f electrons of Ho held in the core, as many as Ho³⁺ has", "program": "VASP 6.6.1, with our DFT code for the band edges and the permittivity, and pydefect 0.10.1 for the correction", "known_error": "This sort of defect wasn't checked systematically, but donors' levels deeper than 0.1 eV were 0.4 eV from measured ones on average, and anion vacancies' 0.6 eV; any level at which the 4f shell of Ho gains or loses an electron is missing, and so is any charge that needs one; formation energies were 0.5 eV off for Schottky and Frenkel pairs, nearly all in halides, and a like calculation of neutral oxygen vacancies was 0.8 eV off."}, "notes": ["Charges from +2 to −2 were calculated, in a supercell of 48 atoms whose images lie 11.0 Å apart. There, at one mean-value k-point, away from Γ, VASP relaxed 15 defect structures with PBEsol, and then, with r²SCAN+rVV10, the best at each charge that the defect held. A relaxation stops, often at its first step in the second functional, once it is predicted to gain under 4 meV more in the first or 8 meV in the second, and that gain is counted. One that runs out of steps may have up to 50 meV left. The size correction (after Kumagai and Oba) uses a static permittivity of 13.5 to 18.2 by axis.", "The 4f electrons of Ho are held in the core, so any band edge, level or trapping that they would bring is left out.", "An electron that might trap itself beside it wasn't sought. Only the nearest neighbours are listed, so longer bonds may be left out.", "The remaining notes are on the crystal's structure and ground state.", "r²SCAN+rVV10 puts Cu's and Ag's filled d levels too high, so such a compound's gap is typically 0.6 to 1.1 eV too narrow, and can close.", "With spin–orbit coupling a gap in r²SCAN+rVV10 is usually too narrow, so it needn't be nearer the real one than the gap without."], "caution": "The crystal's structure or ground state is in some doubt; see the notes after the results.", "values": {"host_band_gap_eV": 1.13, "stable_charges": [0], "transition_levels": [], "formation_energy_with_fermi_level_at_valence_band_top_eV": {"0": 0.05}, "formation_energy_with_fermi_level_in_mid_gap_eV": 0.05, "growth_for_these_energies": {"favours_the_defect": "most", "chemical_potentials_from_elements_at_0_K_eV": {"Ho": -3.86, "Y": -3.92}, "in_equilibrium_with": ["the phases into which the crystal would decompose, in its place", "solid Y₂Te₃ from the Materials Project", "solid Ho₂Te₃ from the Materials Project"]}}, "structure": {"cell": {"a": 4.323, "c": 6.856}, "sites": [["Y", "1a", 0, 0, 0], ["Cu", "1b", "1/3", "2/3", 0.3732], ["Te", "1b", "1/3", "2/3", 0.7523], ["Te", "1c", "2/3", "1/3", 0.2771]], "relaxed_in": "r²SCAN+rVV10", "starting_structure": "a calculated one from the Open Quantum Materials Database"}, "ground_state": {"method": "r²SCAN+rVV10", "program": "our DFT code", "energy_above_hull_meV_per_atom": 29, "magnetic_order": "none"}, "notes_on_the_results": {"notes": ["Aligned by the mean electrostatic potential, HSE06's valence-band top lies 0.28 eV below r²SCAN+rVV10's, and its conduction-band bottom 0.09 eV above r²SCAN+rVV10's, whose gap is 0.76 eV with the supercell's settings. These values leave out spin–orbit coupling, which narrows the ground state's gap by 0.23 eV. Unless it is said below, a deep level stays put while those edges move, so its depth changes by that edge's shift.", "The defect is neutral at every Fermi level, with no level in the gap.", "At a charge of 0, it has 6 Te at 3.00 to 3.13 Å and 3 Cu at 3.57 Å, where Y had 6 Te at 3.02 to 3.14 Å and 3 Cu at 3.57 Å.", "These energies put the crystal 29 meV per atom above its competing phases of other formulas, which is within the functional's error, so it is taken as level with them, which narrows the chemical potentials' range or fixes them.", "The remaining notes are on the crystal's structure and ground state.", "Another structure of this formula, one from the Materials Project in space group P2/m, lies 7 meV per atom below the crystal."]}, "run_times": {"this_property": ["Our DFT code, r²SCAN single point, 2 runs (4 atoms): 6 s (108 k-points) and 9 s (450 k-points) on 4 vCPUs (AMD EPYC).", "Our DFT code, r²SCAN single point with band energies, 3 runs (4 atoms, 243 k-points): from 10 s (bands at 12 k-points) to 15 s (bands at 142 k-points) on 4 vCPUs (AMD EPYC), summing to 36 s.", "Our DFT code, HSE06 single point with band energies (4 atoms, 196 k-points, bands at 3 k-points): 43 s on 16 vCPUs (AMD EPYC).", "Our DFT code, HSE06 single point (4 atoms, 196 k-points): 27 s on 16 vCPUs (AMD EPYC).", "Our DFT code, r²SCAN single point with band energies (4 atoms, 240 k-points, bands at 4 k-points): 5 s on 4 vCPUs (AMD EPYC).", "Our DFT code, r²SCAN DFPT Γ-point phonons, permittivity and Born charges with their ground state (4 atoms, 196 k-points, 700-point k-mesh for the density and further k-points of its own for the field's response): 81 s on 4 vCPUs (AMD EPYC).", "pydefect, finite-size charge corrections, 12 runs: 2 to 3 s each on 4 vCPUs (Intel Xeon), summing to 25 s.", "Its runs, timed or not, include those on the perfect crystal, and any on an element, but not those behind its hull of competing phases."]}}